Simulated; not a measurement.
{"formula": "Cu2SiTe3", "space_group": "Cc", "property": "infrared spectrum", "method": {"name": "r²SCAN+rVV10, from the harmonic vibrations at Γ and the Born charges, with the response to a field in r²SCAN", "program": "dft", "known_error": "In our tests of r²SCAN on 200 measured infrared and Raman lines of 41 crystals, half of the frequencies were within 1.6% and nine in ten within 7%, soft ones worst, but no intensity was compared with a measurement."}, "notes": ["By symmetry, the optical modes are 16A′ + 17A″, seen in both Raman and infrared spectra.", "Only a few kinds of bond are examined in naming a mode's motion, so it may also stretch others.", "The lines are at their harmonic, transverse frequencies. Stability away from Γ wasn't calculated. Intensities are areas, averaged over directions and for a mole of the formula as it's written. A relative one has the largest as 100. Brackets give the direction of the field that is absorbed. Only the main shares of the kinetic energy are given.", "The remaining notes are on the crystal's structure and ground state.", "The ground state's two gaps alone don't show whether spin–orbit coupling has inverted the bands.", "r²SCAN+rVV10 puts Cu's and Ag's filled d levels too high, so such a compound's gap is typically 0.6 to 1.1 eV too narrow, and can close.", "With spin–orbit coupling a gap in r²SCAN+rVV10 is usually too narrow, unless the bands are inverted, so it needn't be nearer the real one than the gap without."], "caution": "Some of these results are doubtful; see the notes after them.", "values": {"infrared_active_lines": 33, "strongest_line_cm-1": 272, "its_intensity_km_per_mol": 261, "total_intensity_km_per_mol": 784, "highest_polar_longitudinal_frequency_cm-1": 366, "lines": [{"frequency_cm-1": 44, "symmetry": "A″ (∥ b)", "relative_intensity": 0, "raman_active": true, "kinetic_energy": "Te 63%, Cu 34%"}, {"frequency_cm-1": 45, "symmetry": "A′ (⊥ b)", "relative_intensity": 0, "raman_active": true, "kinetic_energy": "Te 65%, Cu 32%"}, {"frequency_cm-1": 51, "symmetry": "A′ (⊥ b)", "relative_intensity": 0, "raman_active": true, "kinetic_energy": "Te 60%, Cu 39%"}, {"frequency_cm-1": 60, "symmetry": "A″ (∥ b)", "relative_intensity": 0, "raman_active": true, "kinetic_energy": "Te 60%, Cu 38%"}, {"frequency_cm-1": 69, "symmetry": "A″ (∥ b)", "relative_intensity": 0, "raman_active": true, "kinetic_energy": "Te 62%, Cu 33%"}, {"frequency_cm-1": 70, "symmetry": "A′ (⊥ b)", "relative_intensity": 0, "raman_active": true, "kinetic_energy": "Te 66%, Cu 29%"}, {"frequency_cm-1": 84, "symmetry": "A′ (⊥ b)", "relative_intensity": 0, "raman_active": true, "kinetic_energy": "Te 58%, Cu 36%"}, {"frequency_cm-1": 87, "symmetry": "A″ (∥ b)", "relative_intensity": 0, "raman_active": true, "kinetic_energy": "Te 63%, Cu 31%"}, {"frequency_cm-1": 90, "symmetry": "A″ (∥ b)", "relative_intensity": 0, "raman_active": true, "kinetic_energy": "Te 62%, Cu 32%"}, {"frequency_cm-1": 94, "symmetry": "A′ (⊥ b)", "relative_intensity": 0, "raman_active": true, "kinetic_energy": "Te 69%, Cu 23%"}, {"frequency_cm-1": 130, "symmetry": "A″ (∥ b)", "relative_intensity": 0, "raman_active": true, "kinetic_energy": "Te 78%, Cu 21%"}, {"frequency_cm-1": 130, "symmetry": "A′ (⊥ b)", "relative_intensity": 1, "raman_active": true, "kinetic_energy": "Te 85%"}, {"frequency_cm-1": 136, "symmetry": "A″ (∥ b)", "relative_intensity": 0, "raman_active": true, "kinetic_energy": "Te 76%, Cu 23%"}, {"frequency_cm-1": 137, "symmetry": "A′ (⊥ b)", "relative_intensity": 1, "raman_active": true, "kinetic_energy": "Cu 52%, Te 46%", "motion": "stretches Cu–Te"}, {"frequency_cm-1": 142, "symmetry": "A″ (∥ b)", "relative_intensity": 0, "raman_active": true, "kinetic_energy": "Te 76%, Cu 23%"}, {"frequency_cm-1": 147, "symmetry": "A′ (⊥ b)", "relative_intensity": 0, "raman_active": true, "kinetic_energy": "Te 76%, Cu 24%"}, {"frequency_cm-1": 153, "symmetry": "A″ (∥ b)", "relative_intensity": 0, "raman_active": true, "kinetic_energy": "Cu 59%, Te 41%", "motion": "stretches Cu–Te"}, {"frequency_cm-1": 158, "symmetry": "A′ (⊥ b)", "relative_intensity": 0, "raman_active": true, "kinetic_energy": "Cu 77%, Te 22%", "motion": "stretches Cu–Te"}, {"frequency_cm-1": 159, "symmetry": "A″ (∥ b)", "relative_intensity": 0, "raman_active": true, "kinetic_energy": "Cu 62%, Te 37%", "motion": "stretches Cu–Te"}, {"frequency_cm-1": 170, "symmetry": "A″ (∥ b)", "relative_intensity": 0, "raman_active": true, "kinetic_energy": "Cu 60%, Te 40%", "motion": "stretches Cu–Te"}, {"frequency_cm-1": 172, "symmetry": "A′ (⊥ b)", "relative_intensity": 2, "raman_active": true, "kinetic_energy": "Cu 52%, Te 48%", "motion": "stretches Cu–Te"}, {"frequency_cm-1": 176, "symmetry": "A″ (∥ b)", "relative_intensity": 3, "raman_active": true, "kinetic_energy": "Cu 53%, Te 47%", "motion": "stretches Cu–Te"}, {"frequency_cm-1": 181, "symmetry": "A′ (⊥ b)", "relative_intensity": 8, "raman_active": true, "kinetic_energy": "Cu 60%, Te 40%", "motion": "stretches Cu–Te"}, {"frequency_cm-1": 187, "symmetry": "A″ (∥ b)", "relative_intensity": 0, "raman_active": true, "kinetic_energy": "Cu 53%, Te 47%", "motion": "stretches Cu–Te"}, {"frequency_cm-1": 187, "symmetry": "A″ (∥ b)", "relative_intensity": 6, "raman_active": true, "kinetic_energy": "Cu 54%, Te 46%", "motion": "stretches Cu–Te"}, {"frequency_cm-1": 187, "symmetry": "A′ (⊥ b)", "relative_intensity": 5, "raman_active": true, "kinetic_energy": "Cu 60%, Te 40%", "motion": "stretches Cu–Te"}, {"frequency_cm-1": 189, "symmetry": "A′ (⊥ b)", "relative_intensity": 1, "raman_active": true, "kinetic_energy": "Cu 54%, Te 46%", "motion": "stretches Cu–Te"}, {"frequency_cm-1": 272, "symmetry": "A′ (⊥ b)", "relative_intensity": 100, "raman_active": true, "kinetic_energy": "Si 85%", "motion": "stretches Si–Te"}, {"frequency_cm-1": 305, "symmetry": "A″ (∥ b)", "relative_intensity": 12, "raman_active": true, "kinetic_energy": "Si 92%", "motion": "stretches Si–Te"}, {"frequency_cm-1": 324, "symmetry": "A″ (∥ b)", "relative_intensity": 55, "raman_active": true, "kinetic_energy": "Si 89%", "motion": "stretches Si–Te"}, {"frequency_cm-1": 331, "symmetry": "A′ (⊥ b)", "relative_intensity": 14, "raman_active": true, "kinetic_energy": "Si 89%", "motion": "stretches Si–Te"}, {"frequency_cm-1": 358, "symmetry": "A″ (∥ b)", "relative_intensity": 11, "raman_active": true, "kinetic_energy": "Si 89%", "motion": "stretches Si–Te"}, {"frequency_cm-1": 359, "symmetry": "A′ (⊥ b)", "relative_intensity": 75, "raman_active": true, "kinetic_energy": "Si 89%", "motion": "stretches Si–Te"}]}, "structure": {"cell": {"a": 7.191, "b": 12.532, "c": 7.208, "beta": 108.97}, "sites": [["Cu", "4a", 0, 0.0851, 0], ["Cu", "4a", 0.0127, 0.2534, 0.5045], ["Si", "4a", 0.0219, 0.415, 0.0201], ["Te", "4a", 0.3799, 0.084, 0.1345], ["Te", "4a", 0.3858, 0.2481, 0.6329], ["Te", "4a", 0.391, 0.4151, 0.1265]], "relaxed_in": "r²SCAN+rVV10", "starting_structure": "a calculated one from the Materials Project"}, "ground_state": {"method": "r²SCAN+rVV10", "program": "dft", "energy_above_hull_meV_per_atom": 21, "magnetic_order": "none"}, "notes_on_the_results": {"notes": ["The Born charges, as means over directions and each element's atoms, are 0.73 for Cu, 2.35 for Si and −1.27 for Te. A line's dipole needn't follow from the mean Born charges, since their principal values run from −2.60 to −0.57 for Te.", "Spin–orbit coupling may invert the bands, and these values, which leave it out, could then be far off.", "The remaining notes are on the crystal's structure and ground state.", "Only estimates put some other structures of this formula higher, so one may still be lower. They rest on stored DFT results in the DFT code's r²SCAN, shifted by a fit to the scale of the DFT code's r²SCAN+rVV10. Only the shift depends on structures that a learned potential relaxed."]}, "run_times": {"this_property": ["r²SCAN+rVV10 finite-difference Γ-point phonons with their ground state (12 atoms, 135 k-points): 18 s on one H100 GPU.", "r²SCAN DFPT permittivity and Born charges with their ground state (12 atoms, 135 k-points, further k-points of its own for the field's response): 14 min on 4 vCPUs (Intel Xeon 6975P-C).", "Together these used 55 vCPU-minutes and 18 s of an H100."]}}